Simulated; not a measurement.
{"formula": "TiCo2Pd", "space_group": "P4/mmm", "property": "magnetic ground state among collinear orders", "method": {"name": "r²SCAN", "program": "dft", "known_error": "On metals of V to Ni other than oxides and halides in our tests, it told rightly whether a magnet has a net moment or is an antiferromagnet in 82 of 96, made strong magnets' net moments 14% too large on average, and gave moments to 13 of 22 that have no magnetic order. Its competing phases and elements may have used any of our builds. Put on one zero, their energies agreed within 0.13 meV per atom in nine of ten, but about one magnetic run in fifty ended in another state."}, "notes": ["The moments are spins alone, and a site's is that within a sphere whose radius is about 0.4 of its atom's shortest bond.", "Moments that are too large can reverse the polarisation's sign, as they do in iron.", "r²SCAN puts the magnetic metals Cr, Fe and Co too low in energy beside many of their compounds, so one that has been made can seem unstable, most of all where that element is among its competing phases.", "In our tests r²SCAN made most magnetic metals' net moments too large, a few by over half. A weak moment can be several times too large, and even a large one may not be real."], "caution": "Some of these results are doubtful; see the notes after them.", "structure": {"cell": {"a": 3.677, "c": 3.802}, "sites": [["Ti", "1a", 0, 0, 0], ["Co", "2e", 0, 0.5, 0.5], ["Pd", "1c", 0.5, 0.5, 0]], "relaxed_in": "r²SCAN", "starting_structure": "a calculated one from the Alexandria database"}, "values": {"magnetic_order": "ferrimagnetic", "kind_of_order_is_decided_in_this_method": true, "net_moment_μB_per_formula_unit": 1.81, "magnetisation_T": 0.41, "site_moments_μB": {"Ti": -0.68, "Co": 1.5}, "spin_polarisation_at_fermi_level_percent": -86, "list_of_orders": [{"order": "the ground state's order (spins opposed in none of the Co–Co pairs at 2.60 Å, all of the Co–Ti pairs at 2.65 Å, none of the Co–Co pairs at 3.67 Å and none at 3.81 Å)", "energy_meV_per_magnetic_atom": 0}, {"order": "spins opposed in none of the Co–Co pairs at 2.60 Å, none at 3.67 Å and all at 3.81 Å (no moment on Ti)", "energy_meV_per_magnetic_atom": 77}, {"order": "spins opposed in half of the Co–Co pairs at 2.60 Å, all at 3.67 Å and none at 3.81 Å (no moment on Ti)", "energy_meV_per_magnetic_atom": 140}, {"order": "spins opposed in all of the Co–Co pairs at 2.60 Å, none at 3.67 Å and all at 3.81 Å (no moment on Ti)", "energy_meV_per_magnetic_atom": 215}]}, "ground_state": {"method": "r²SCAN", "program": "dft", "energy_above_hull_meV_per_atom": 60}, "notes_on_the_results": {"notes": ["By their coarse meshes of k-points, the list's energies can be several meV off.", "The polarisation is averaged over about 0.1 eV, and is negative since it favours the minority spin.", "This is the lowest state found from ten collinear starts. The list's distances and energies, per Co, are from rougher runs with fewer k-points, on the structure relaxed from parallel spins. Some spins of a parallel start turned over by themselves, so there is no relaxed parallel state to compare with. The list leaves out further states, from +144 up."]}}